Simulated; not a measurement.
{"formula": "LaZnAl3", "space_group": "I-4m2", "property": "Bader charges", "method": {"name": "r²SCAN, with Bader's analysis of the density", "program": "our DFT code", "known_error": "In our tests on over 100 crystals, our DFT code's and VASP's mean charges of an element differed by 0.01 e in the median, and by about 0.3 e at most, in perchlorates, where our DFT code's match a calculation with all the electrons."}, "notes": ["Sites are numbered by element in the order of the structure's list, and are given only where an element's atoms differ by 0.05 e or more.", "A Bader charge is not an oxidation state: in a salt it's usually smaller, and in an alloy it also counts how the atoms share the space.", "Our own script averages the atoms' charges, and gives any maximum of the density on a bond between two like atoms of a non-metal or metalloid to those atoms.", "Electrons between the atoms, as in an electride, count as an atom's unless the density has a maximum there."], "structure": {"cell": {"a": 4.349, "c": 10.922}, "sites": [["La", "2a", 0, 0, 0], ["Zn", "2c", 0, 0.5, 0.25], ["Al", "2d", 0, 0.5, 0.75], ["Al", "4e", 0, 0, 0.3828]], "relaxed_in": "r²SCAN", "starting_structure": "a calculated one from the Alexandria database"}, "values": {"mean_charges_e": {"La": 1.36, "Zn": -0.87, "Al": -0.16}, "charges_of_unlike_sites_e": {"Al1": -0.11, "Al2": -0.19}, "mean_basin_volumes_Å3": {"La": 23.7, "Zn": 21.5, "Al": 19.4}}, "ground_state": {"method": "r²SCAN", "program": "our DFT code", "energy_above_hull_meV_per_atom": 43, "magnetic_order": "none"}, "notes_on_the_results": {"notes": ["The remaining notes are on the crystal's structure and ground state.", "The crystal lies 43 meV per atom above another structure of this formula, one from Alexandria in space group I4mm."]}, "run_times": {"this_property": ["Our DFT code, r²SCAN single point with Bader charges (5 atoms, 864 k-points): 18 s on 4 vCPUs (Intel Xeon)."]}}